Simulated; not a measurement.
{"formula": "Na2MnV2Se6", "space_group": "C2/m", "property": "relaxed structure and formation energy", "method": {"name": "r²SCAN", "program": "dft", "known_error": "On magnetic metals in our tests, it missed measured formation enthalpies by 0.08 eV per atom and volumes by 2% on average. Its competing phases and elements may have used any of our builds. Put on one zero, their energies agreed within 0.13 meV per atom in nine of ten, but about one magnetic run in fifty ended in another state."}, "notes": ["A learned potential took the relaxation's first steps, and DFT finished it. No distortion of lower symmetry was looked for, except any that an order of spins or orbitals brings, so the crystal may be unstable against one.", "The hull is built from a list of measured and predicted phases of these elements, in the same method. Most of those were relaxed by a learned potential and then loosely by DFT, which in a few left the potential's cell as it was.", "In our tests the cohesive energies of 22 transition metals missed by 0.4 eV per atom on average, and a compound carries its elements' errors in proportion.", "A label such as Se1 counts that element's sites, in the structure's order.", "Our list of phases has no other structure of this formula, so none was compared.", "r²SCAN can give a metal moments that are too large, or that the real one lacks, and can choose the wrong order."], "caution": "Some of these results are doubtful; see the notes after them.", "values": {"formation_energy_eV_per_atom": -1.03, "energy_above_hull_meV_per_atom": 0, "cohesive_energy_eV_per_atom": 3.75, "band_gap_eV": 0.0, "states_at_fermi_level_per_eV_per_atom": 0.13, "unenhanced_sommerfeld_coefficient_mJ_per_K2_per_mol_of_atoms": 0.3, "density_g_per_cm3": 4.59, "volume_Å3_per_atom": 22.27, "magnetic_order": "ferromagnetic", "kind_of_order_is_decided_in_this_method": false, "net_moment_μB_per_formula_unit": 7.0, "dimensions_of_bonding": 3, "is_polar": false, "nearest_neighbours_Å": {"V–Se": 2.48, "Mn–Se": 2.5, "Na–Se": 2.92}, "neighbours": {"Na": "6 Se (2 at 2.92, 2 at 2.98 and 2 at 3.00 Å) [NaSe₆ octahedron, angles 75 to 110°]", "Mn": "6 Se (4 at 2.50 and 2 at 2.61 Å) [MnSe₆ octahedron, angles 87 to 93°]", "V": "6 Se (2 at 2.48, 2 at 2.58 and 2 at 2.62 Å) and 1 V at 3.30 Å [VSe₆ octahedron, angles 82 to 97°]", "Se1": "2 V at 2.48 Å, 1 Mn at 2.61 Å and 2 Na at 3.00 Å", "Se2": "1 Mn at 2.50 Å, 2 V at 2.58 and 2.62 Å and 2 Na at 2.92 and 2.98 Å"}, "shortest_distances_of_other_pairs_Å": {"Na–Na": 3.6, "Mn–V": 3.62}, "lowest_mixture_of_other_formulas": [{"formula": "NaV2Se4", "space_group": "C2/m", "share_of_atoms": 0.424, "formation_energy_eV_per_atom": -1.039, "structure_is_from": "Alexandria"}, {"formula": "Na2Mn2VSe6", "space_group": "C2/m", "share_of_atoms": 0.333, "formation_energy_eV_per_atom": -0.976, "structure_is_from": "Alexandria"}, {"formula": "Na2MnVSe4", "space_group": "P2/m", "share_of_atoms": 0.242, "formation_energy_eV_per_atom": -1.087, "structure_is_from": "Alexandria"}], "energy_above_that_mixture_meV_per_atom": 0}, "structure": {"cell": {"a": 6.436, "b": 10.908, "c": 7.246, "beta": 105.65}, "sites": [["Na", "4g", 0, 0.1763, 0], ["Mn", "2c", 0, 0, 0.5], ["V", "4h", 0, 0.3487, 0.5], ["Se", "4i", 0.2662, 0, 0.2849], ["Se", "8j", 0.2202, 0.167, 0.6961]], "relaxed_in": "r²SCAN", "before_relaxation": {"source": "a calculated one from the Alexandria database", "space_group": "C2/m", "cell": {"a": 6.471, "b": 10.893, "c": 7.326, "beta": 105.08}, "sites": [["Na", "4g", 0, 0.1771, 0], ["Mn", "2c", 0, 0, 0.5], ["V", "4h", 0, 0.3494, 0.5], ["Se", "4i", 0.2666, 0, 0.2866], ["Se", "8j", 0.2195, 0.1677, 0.6928]]}}, "notes_on_the_results": {"notes": ["The states at the Fermi level are averaged over about 0.1 eV. Its bands overlap so little that this average may be what gives it most of them, so they and the Sommerfeld coefficient are only rough.", "Through its 6 Se, Na shares edges with 3 Na, 2 Mn and 4 V, and corners with 2 Mn and 4 V. Through its 6 Se, Mn shares edges with 4 Na and 6 V, and corners with 4 Na. Through its 6 Se, V shares edges with 4 Na, 3 Mn and 3 V, and corners with 4 Na.", "The formation energy is relative to bcc Na, antiferromagnetic δ-Mn (lower in r²SCAN than its usual form), bcc V and trigonal Se.", "The magnetic order is undecided, since the lowest states are too close to rank with confidence.", "Any gap is under 0.05 eV, as the valence and conduction bands touch or nearly do. They are at most 0.02 eV apart.", "Its bands, in r²SCAN, touch or overlap only slightly, and that functional can close a real gap."]}, "run_times": {"relaxation_and_ground_state": ["The learned potential PET-OMat, first guess at the structure, which DFT may not use (11 atoms): 11 s on 4 vCPUs (Intel Xeon).", "r²SCAN single point (11 atoms, 45 k-points, spin-polarised): 29 s on 4 vCPUs (Intel Xeon).", "r²SCAN single point, 21 runs (spin-polarised): from 11 s (11 atoms, 180 k-points, light settings) to 74 s (44 atoms, 48 k-points, light settings) on 16 vCPUs (Intel Xeon), summing to 11 min.", "r²SCAN relaxation, 4 runs (11 atoms, 180 k-points, spin-polarised): from 20 s to 41 s (both of those: 5 steps) on 16 vCPUs (Intel Xeon), summing to 2.4 min.", "r²SCAN single point with band energies, 5 runs (11 atoms, 384 k-points, spin-polarised): from 31 s (bands at 15 k-points) to 56 s (bands at 22 k-points) on 16 vCPUs (Intel Xeon), summing to 3.4 min.", "Together these used 4.5 vCPU-hours."]}}